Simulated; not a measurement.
{"formula": "Ba2Ta6O15(TeO3)2", "space_group": "C2/m", "property": "dielectric response", "method": {"name": "r²SCAN perturbation theory, at 0 K", "program": "dft", "known_error": "In our tests against measurements, in r²SCAN, electronic permittivities under 5, in transition metals' compounds, were typically 10% off (4 crystals), and static ones from 20 to 40 were 16% off (20, mostly measured at room temperature)."}, "notes": ["The indices and the reflectance, at normal incidence, hold well below the gap and above the vibrations, and the polarisability is by Clausius and Mossotti's relation. A single permittivity is a mean over directions, and the single index and the reflectance follow from the mean electronic permittivity. The principal indices are listed lowest first, and the birefringence is their spread.", "Tensors have x along a and y in the plane of a and b, and a Born tensor is that of the atom at its site's listed position, with a row for each direction of the field. An element's sites are numbered in the structure's order.", "The listed frequencies are harmonic, at Γ and transverse, with each degenerate set given once. Stability away from Γ wasn't calculated.", "The values leave out spin–orbit coupling.", "The remaining notes are on the crystal's structure and ground state.", "In a wide-gap oxide of Ti, V, Nb, Ta, Mo or W, the gap in r²SCAN is typically 0 to 15% below the measured edge of absorption, by our tests."], "caution": "Some of these results are doubtful; see the notes after them.", "values": {"static_permittivity": 34.1, "electronic_permittivity": 4.41, "ionic_permittivity": 29.7, "refractive_index": 2.1, "principal_refractive_indices": [2.021, 2.129, 2.145], "birefringence": 0.124, "reflectance_below_the_gap": 0.126, "electronic_polarisability_Å3_per_formula_unit": 57.8, "static_permittivity_tensor": [[39.0, 0, 1.7], [0, 39.1, 0], [1.7, 0, 24.2]], "electronic_permittivity_tensor": [[4.53, 0, 0.06], [0, 4.6, 0], [0.06, 0, 4.09]], "born_charges_e": [{"site": "Ba", "mean": 2.82, "tensor": [[2.7, 0, -0.24], [0, 2.97, 0], [-0.16, 0, 2.79]]}, {"site": "Ta1", "mean": 8.48, "tensor": [[8.74, 0, -0.23], [0, 8.81, 0], [-0.04, 0, 7.91]]}, {"site": "Ta2", "mean": 7.04, "tensor": [[7.69, 0, 0], [0, 7.9, 0], [-0.45, 0, 5.54]]}, {"site": "Ta3", "mean": 6.96, "tensor": [[7.26, 0, 0.39], [0, 6.24, 0], [0.75, 0, 7.39]]}, {"site": "Te", "mean": 3.41, "tensor": [[3.58, 0, 0.5], [0, 4.28, 0], [0.45, 0, 2.38]]}, {"site": "O1", "mean": -3.28, "tensor": [[-6.49, 0, 2.4], [0, -1.28, 0], [2.05, 0, -2.09]]}, {"site": "O2", "mean": -2.73, "tensor": [[-1.7, 0, -0.54], [0, -2.43, 0], [-0.58, 0, -4.04]]}, {"site": "O3", "mean": -3.05, "tensor": [[-5.54, 0, 0.69], [0, -2.02, 0], [0.6, 0, -1.59]]}, {"site": "O4", "mean": -2.05, "tensor": [[-2.98, 0, -0.69], [0, -1.52, 0], [-0.33, 0, -1.65]]}, {"site": "O5", "mean": -2.93, "tensor": [[-5.76, 0, 2.03], [0, -1.06, 0], [1.95, 0, -1.96]]}, {"site": "O6", "mean": -3.07, "tensor": [[-1.92, 0.98, -0.81], [0.95, -4.15, 2.33], [-0.83, 2.18, -3.14]]}, {"site": "O7", "mean": -2.97, "tensor": [[-1.7, -0.9, -0.91], [-0.92, -4.33, -2.31], [-0.8, -1.89, -2.9]]}, {"site": "O8", "mean": -2.12, "tensor": [[-1.76, 0.63, 0.16], [0.74, -2.78, 0.2], [0.02, 0.52, -1.82]]}], "infrared_active_frequencies_cm-1": [70, 71, 85, 88, 104, 106, 109, 112, 123, 147, 150, 163, 176, 199, 203, 219, 220, 234, 235, 258, 262, 268, 297, 297, 319, 341, 372, 375, 385, 396, 424, 431, 433, 507, 512, 573, 608, 627, 651, 671, 682, 737, 847, 910, 986], "permittivity_that_each_adds": [1.67, 0.87, 0.11, 0.74, 0.0, 0.16, 0.01, 3.73, 2.89, 1.46, 0.78, 0.23, 5.27, 1.52, 4.31, 0.23, 0.08, 0.07, 0.08, 0.4, 0.16, 0.44, 0.0, 1.18, 0.06, 0.0, 0.03, 0.1, 0.01, 0.07, 0.01, 0.03, 0.29, 0.44, 0.32, 0.74, 0.79, 0.03, 0.16, 0.06, 0.02, 0.0, 0.13, 0.05, 0.0], "other_optical_frequencies_cm-1": [41, 65, 66, 73, 83, 96, 103, 107, 117, 117, 129, 143, 157, 160, 175, 199, 202, 218, 236, 239, 250, 254, 264, 280, 310, 318, 353, 377, 384, 389, 393, 418, 434, 517, 541, 594, 603, 628, 632, 655, 670, 671, 740, 934, 969], "highest_polar_longitudinal_frequency_cm-1": 989}, "structure": {"cell": {"a": 16.751, "b": 5.694, "c": 9.613, "beta": 96.77}, "sites": [["Ba", "4i", 0.1372, 0, 0.5283], ["Ta", "4i", 0.0996, 0, 0.9192], ["Ta", "4i", 0.3236, 0, 0.8264], ["Ta", "4i", 0.4793, 0, 0.3355], ["Te", "4i", 0.2748, 0, 0.2481], ["O", "2a", 0, 0, 0], ["O", "4h", 0, 0.2791, 0.5], ["O", "4i", 0.2093, 0, 0.8479], ["O", "4i", 0.358, 0, 0.3975], ["O", "4i", 0.4181, 0, 0.721], ["O", "8j", 0.066, 0.2412, 0.7792], ["O", "8j", 0.1454, 0.2487, 0.0536], ["O", "8j", 0.218, 0.2404, 0.3307]], "relaxed_in": "r²SCAN", "starting_structure": "a measured one from the Crystallography Open Database"}, "ground_state": {"method": "r²SCAN", "program": "dft", "energy_above_hull_meV_per_atom": 0, "magnetic_order": "none"}, "notes_on_the_results": {"notes": ["The k-mesh may be coarse for the vibrations. It wasn't refined further, since a small error in their forces would change the static permittivity by under 4%.", "Of the 29.7 that the ions add to the mean permittivity, 5.27 comes from the vibration at 176 cm⁻¹ (kinetic energy 83% O and 16% Ta), 4.31 from that at 203 cm⁻¹ (64% O and 35% Ta) and 3.73 from that at 112 cm⁻¹ (36% Te, 26% O, 20% Ta and 18% Ba). The lowest vibration that adds 0.1 or more is at 70 cm⁻¹ (92% O), and adds 1.67. The polar vibrations' mean frequency, weighted by what each adds and taken over inverse squares, is 136 cm⁻¹.", "The lowest optical vibration's kinetic energy is 77% O and 17% Ta, and the highest one's 99% O.", "The structure's symmetry forbids piezoelectricity."]}, "run_times": {"this_property": ["r²SCAN DFPT Γ-point phonons, permittivity and Born charges with their ground state (31 atoms, 24 k-points, further k-points of its own for the field's response): 2.4 min on 16 vCPUs (AMD EPYC)."]}}